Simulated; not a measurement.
{"formula": "PdIn2Sn2", "space_group": "I4_1/amd", "property": "Bader charges", "method": {"name": "r²SCAN, with Bader's analysis of the density", "program": "our DFT code", "known_error": "In our tests on over 100 crystals, our DFT code's and VASP's mean charges of an element differed by 0.01 e in the median, and by about 0.3 e at most, in perchlorates, where our DFT code's match a calculation with all the electrons."}, "notes": ["A Bader charge is not an oxidation state: in a salt it's usually smaller, and in an alloy it also counts how the atoms share the space.", "Our own script averages the atoms' charges, and gives any maximum of the density on a bond between two like atoms of a non-metal or metalloid to those atoms.", "Electrons between the atoms, as in an electride, count as an atom's unless the density has a maximum there.", "The values leave out spin–orbit coupling.", "The remaining notes are on the crystal's structure and ground state.", "r²SCAN puts grey tin, the reference for Sn, about 0.1 eV per atom too far below white tin, the metal (against the real difference in Mehl et al., arXiv:2010.07168). So a metal's formation energy can be about 0.1 eV too high for each Sn atom, as our fit to measured intermetallics also finds, with a wide scatter. That changes its energy above the hull only where elemental Sn is a competing phase."], "values": {"mean_charges_e": {"Pd": -0.74, "In": 0.34, "Sn": 0.02}, "mean_basin_volumes_Å3": {"Pd": 21.6, "In": 23.9, "Sn": 26.8}}, "structure": {"origin_choice": 2, "cell": {"a": 4.69, "c": 22.388}, "sites": [["Pd", "4a", 0, 0.75, 0.125], ["In", "8e", 0, 0.25, 0.0608], ["Sn", "8e", 0, 0.25, 0.2035]], "relaxed_in": "r²SCAN", "starting_structure": "a calculated one from the Alexandria database"}, "ground_state": {"method": "r²SCAN", "program": "our DFT code", "energy_above_hull_meV_per_atom": 166, "magnetic_order": "none"}, "run_times": {"this_property": ["Our DFT code, r²SCAN single point with Bader charges (10 atoms, 512 k-points): 22 s on 4 vCPUs (AMD EPYC)."]}}